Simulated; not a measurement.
{"property": "formation energy and charge levels of a defect in a 2D semiconductor or insulator", "host": "monolayer MoSe₂ (2H)", "formula": "MoSe2", "defect": "K on a site of Mo", "symbol": "K_Mo", "series": ["Atoms on a site of Mo, in monolayer MoSe₂, with what is put in changing", "Monolayers with K on the site of a cation, with the host changing"], "method": "Plane-wave PAW DFT in our DFT code, on a free-standing monolayer that repeats only in its plane, with no symmetry and no vibrations. r²SCAN+rVV10 made 72 rough relaxations in a cell of 48 sites at one k-point, from different sites, remade bonds, random moves and net spins, and from the lowest neutral shapes among 120 relaxations in a learned potential. The search had no starts from the learned potential PET-MAD. In 3,051 other cases its starts gave a neutral form over 0.1 eV (4% of a typical gap) below the other first starts' in 1.0%, and such a form of another defect in 2.4%. That test covered only neutral states. r²SCAN+rVV10 relaxed the lowest few at each charge in the main cell of 108 sites at Γ, and HSE06, which has no dispersion here, relaxed the lowest few of those, and each charge's shape at the next. r²SCAN+rVV10 also tried HSE06's lowest. rev-vdW-DF2 relaxed only r²SCAN+rVV10's lowest, or failing that HSE06's. Each of these three functionals has its own lattice, which is held. Forces were brought under 0.025 eV/Å. The charges from −2 to +2 were tried. The screened hybrid is a single point on HSE06's structure. It is r²SCAN with a share of exact exchange that follows the sheet's calculated screening, from 6% at short range to 100% at long range. Spin–orbit coupling is only in the values that name it, which are single points with any moment along the normal. Each listed charge's lowest state in the main cell was tested by our DFT code's search for lower electronic states. A charged cell is corrected to a lone defect by our own form of the dielectric-slab correction (after Komsa and others, Phys. Rev. X 4, 031044), with r²SCAN+rVV10's static polarisabilities and the far atoms' potentials. The large cell has 243 sites.", "lab_check_and_known_error": "This kind missed its lab check for levels, sites and ionisation energies, and passed it for the type of doping. The levels were measured by tunnelling in Mo and W dichalcogenides on substrates, while these sheets are free, and are themselves uncertain by 0.1 to 0.35 eV. With spin–orbit shifts added, HSE06's one-electron levels missed 21 measured depths by 0.30 eV on average (14% of the gap, against a mark of 10%), mostly by being shallower, and ordered 87% of clearly different pairs rightly. Its charge transition levels missed 12 by 0.29 eV (15%), the screened hybrid's by 0.27 (14%), and both ordered only 55% rightly. HSE06 had the measured type of doping in 24 of 26 cases, and the site, shape or spin in 10 of 14, some of them measured on thicker crystals, and two hosts' ionisation energies missed by 3% on average. Before doubtful measurements were set aside those were 25 of 29, 10 of 15 and, for three hosts, 6%. No formation energy was checked against a measurement. In r²SCAN+rVV10, and mostly in Mo and W dichalcogenides, a cell about twice as large moved formation energies and levels by 0.02 eV on average (under 1% of the mean energy or gap), though a shallow carrier's can move by 0.2. In that functional VASP repeated 49 formation energies to 0.02 eV on average (0.7% of their mean size), and 99 levels to under 0.01 eV (0.3% of the gap). In 59 cases from across this kind, a search with three times the starts found an HSE06 state that was over 0.1 eV lower (4% of a typical gap) at 10 of 195 charges, by up to 0.85 eV, though at none in a Mo or W dichalcogenide.", "definitions": "A defect counts as named while its guests stay near their sites and no other atom leaves its own by most of a bond. Other defects of the same atoms, such as swaps, weren't searched in full. Charge transition levels are thermodynamic, between the lowest shapes and spins found at each charge, and include the weakly screened energy of charging a sheet in vacuum. Of the band gaps, only the screened hybrid's and G₀W₀'s have that energy too, so a level just beyond another method's edge (a negative depth) can be inside a free sheet's gap. The screened hybrid's depths can be a few tenths of an eV too large, as its gap is mostly wider than G₀W₀'s and lacks spin–orbit coupling. A substrate or a dielectric would narrow the gap, and make donors and acceptors shallower. A carrier spreads over the cell if its mean weight on the outer half of the atoms is over 60% of that on all. A charge that is only such a carrier isn't counted, and a method that doesn't hold a charge has no value for its levels. A defect that is positive at mid-gap acts as a donor, and one that is negative as an acceptor, while a neutral one may still be a deep trap. There two charges are given where a level lies within 0.1 eV, and a neutral defect's spread carrier counts as given up. The screening length is 2π times the in-plane polarisability. One-electron levels are Kohn–Sham eigenvalues above that method's valence band, aligned by the far atoms with no charge correction. They're among the ten bands on either side of the last filled one, less those that spread over the cell. Without spin or spin–orbit coupling each holds two electrons. HSE06's solid reservoirs have r²SCAN+rVV10's cells, which are scaled to its own minimum unless they hold layers, chains or molecules. In a limit that is rich in one of the host's elements, the monolayer sets the other's, and no further compound is considered. A method in which the monolayer is unstable against its elements has no such limits. Heights count from the bent sheet, and nearest atoms are in Å from the defect's middle, with z along the normal. Moments are Hirshfeld's. A small v is a vacancy.", "notes": ["In HSE06 neutral K_Mo is metastable, since the neutral vacancy and a neutral adatom of K far from it, each from its own search, are together 0.68 eV lower. No barrier between them was calculated.", "K_Mo(-1) has another spin within 0.05 eV in HSE06, so its spin is undecided.", "K_Mo(-2) has another spin within 0.05 eV in HSE06, so its spin is undecided.", "K_Mo(-2) has opposed moments in HSE06, which favours them, so it may be a broken-symmetry stand-in for the true spin state. Its largest moment is 0.5 μB there, and 0.4 in r²SCAN+rVV10.", "In r²SCAN+rVV10 the level to the charge +2 lies well inside the valence band, and isn't listed.", "In HSE06 the charge +1 is stable over less than 0.15 eV, which is within the method's error."], "host_values": {"lattice_constants_Å": {"HSE06": [3.281], "r²SCAN+rVV10": [3.304], "rev-vdW-DF2": [3.304]}, "bonds_in_HSE06_Å": {"Mo–Se": [2.51]}, "band_gap_eV": {"HSE06": 1.98, "screened hybrid": 2.44, "r²SCAN+rVV10": 1.57, "rev-vdW-DF2": 1.49, "r²SCAN+rVV10 with spin–orbit coupling": 1.46, "G₀W₀ from r²SCAN, on HSE06's structure": 2.18}, "valence_band_from_the_vacuum_eV": {"HSE06": -5.72, "screened hybrid": -5.99, "r²SCAN+rVV10": -5.58, "rev-vdW-DF2": -5.53, "r²SCAN+rVV10 with spin–orbit coupling": -5.48}, "static_screening_length_in_r²SCAN+rVV10_Å": 49.5, "carriers_trapped_by_the_perfect_sheet": {"about": "In the same cells and methods, the sheet with no defect was searched for a pair of holes or of electrons that traps itself, from joined atoms and broken bonds, and in HSE06 for a single carrier, from a few distortions. A positive depth means that they are lower trapped than in the band, and a negative one that the state is metastable. No barrier to trapping was calculated, and none of this was checked against a measurement.", "states": [{"carriers": "an electron", "structure_in_HSE06": "No bond is made or broken. The largest moment is 0.53 μB, on Mo.", "transition": "(0/-1)", "below_the_conduction_band_eV": {"HSE06": -0.29, "screened hybrid": -0.07}}]}, "formation_energy_eV_per_formula_unit": {"HSE06": -2.31, "r²SCAN+rVV10": -2.05, "rev-vdW-DF2": -1.85}}, "formation_energy_when_neutral_eV": {"from bcc K and bcc Mo": {"HSE06": 6.84, "r²SCAN+rVV10": 5.9, "rev-vdW-DF2": 5.77, "r²SCAN+rVV10 in the large cell": 5.85}, "on the two limits": "They are lower bounds, since a guest's own compounds with the host's elements may form first, which can raise them by several eV.", "Mo-rich, with K from bcc K": {"HSE06": 6.84, "r²SCAN+rVV10": 5.9, "rev-vdW-DF2": 5.77}, "Se-rich, with K from bcc K": {"HSE06": 4.53, "r²SCAN+rVV10": 3.86, "rev-vdW-DF2": 3.92}}, "charge_with_the_Fermi_level_at_mid_gap": {"HSE06": "-1", "screened hybrid": "-1", "r²SCAN+rVV10": "-1", "rev-vdW-DF2": "0 or -1"}, "charges_stable_within_the_gap": {"HSE06": [1, 0, -1, -2], "screened hybrid": [1, 0, -1, -2]}, "charge_transition_levels": [{"transition": "(+1/0)", "from_the_vacuum_eV": {"HSE06": -5.59, "screened hybrid": -5.6, "r²SCAN+rVV10": -5.59, "rev-vdW-DF2": -5.54, "r²SCAN+rVV10 with spin–orbit coupling": -5.59, "r²SCAN+rVV10 in the large cell": -5.62}, "above_the_valence_band_eV": {"HSE06": 0.13, "screened hybrid": 0.38, "r²SCAN+rVV10": -0.01, "rev-vdW-DF2": 0.0, "r²SCAN+rVV10 with spin–orbit coupling": -0.11, "r²SCAN+rVV10 in the large cell": -0.04}, "below_the_conduction_band_eV": {"HSE06": 1.85, "screened hybrid": 2.05, "r²SCAN+rVV10": 1.58, "rev-vdW-DF2": 1.5, "r²SCAN+rVV10 with spin–orbit coupling": 1.57, "r²SCAN+rVV10 in the large cell": 1.61}}, {"transition": "(0/-1)", "from_the_vacuum_eV": {"HSE06": -4.88, "screened hybrid": -4.89, "r²SCAN+rVV10": -4.9, "rev-vdW-DF2": -4.82, "r²SCAN+rVV10 with spin–orbit coupling": -4.89, "r²SCAN+rVV10 in the large cell": -4.94}, "above_the_valence_band_eV": {"HSE06": 0.85, "screened hybrid": 1.1, "r²SCAN+rVV10": 0.68, "rev-vdW-DF2": 0.71, "r²SCAN+rVV10 with spin–orbit coupling": 0.59, "r²SCAN+rVV10 in the large cell": 0.64}, "below_the_conduction_band_eV": {"HSE06": 1.13, "screened hybrid": 1.34, "r²SCAN+rVV10": 0.89, "rev-vdW-DF2": 0.78, "r²SCAN+rVV10 with spin–orbit coupling": 0.87, "r²SCAN+rVV10 in the large cell": 0.93}}, {"transition": "(-1/-2)", "from_the_vacuum_eV": {"HSE06": -3.91, "screened hybrid": -3.92, "r²SCAN+rVV10": -3.91, "rev-vdW-DF2": -3.95, "r²SCAN+rVV10 with spin–orbit coupling": -3.9, "r²SCAN+rVV10 in the large cell": -3.95}, "above_the_valence_band_eV": {"HSE06": 1.82, "screened hybrid": 2.06, "r²SCAN+rVV10": 1.67, "rev-vdW-DF2": 1.59, "r²SCAN+rVV10 with spin–orbit coupling": 1.58, "r²SCAN+rVV10 in the large cell": 1.63}, "below_the_conduction_band_eV": {"HSE06": 0.16, "screened hybrid": 0.37, "r²SCAN+rVV10": -0.1, "rev-vdW-DF2": -0.09, "r²SCAN+rVV10 with spin–orbit coupling": -0.12, "r²SCAN+rVV10 in the large cell": -0.06}}], "agreement_of_the_methods": "HSE06, r²SCAN+rVV10 and rev-vdW-DF2 agree on the sign of the formation energy from the elements, and span 1.07 eV, or 16% of the largest. HSE06, screened hybrid, r²SCAN+rVV10 and rev-vdW-DF2 agree on its charge at mid-gap, though a level lies close to there. From the vacuum, the 4 functionals' (+1/0) levels span 0.06 eV, or 3% of HSE06's gap. From the vacuum, the 4 functionals' (0/-1) levels span 0.08 eV, or 4% of HSE06's gap. From the vacuum, the 4 functionals' (-1/-2) levels span 0.04 eV, or 2% of HSE06's gap.", "states": [{"charge": 1, "method": "HSE06", "net_spin_μB": 0, "structure": "One K lies 0.53 Å along the normal from a site of Mo, with 6 Se at 2.80 (×3) and 2.99 (×3) Å and 6 Mo at 3.51 Å. The sheet bends by 0.1 Å across the cell.", "Bader_charges_e": ["K +0.67"], "one_electron_levels_in_the_gap_eV": {"HSE06": ["0.73 (×2): empty, 68% on Mo, 30% on Se", "1.17: empty, 56% on Mo, 41% on Se", "1.70: empty, 72% on Mo, 28% on Se"], "r²SCAN+rVV10 with spin–orbit coupling": ["0.28 (×2): empty", "0.34 (×2): empty", "0.67 (×2): empty", "1.19 (×2): empty"]}, "charge_correction_eV": 0.68, "nearest_atoms": ["K 0.00 0.00 -0.67", "Se -1.82 -1.05 1.46", "Se -0.01 2.10 1.46", "Se 1.81 -1.05 1.47", "Se 2.14 -1.24 -1.97", "Se -0.01 2.48 -1.97", "Se -2.15 -1.24 -1.96", "Mo -1.64 3.05 -0.13", "Mo -3.46 -0.11 -0.13", "Mo 1.63 3.05 -0.13", "Mo -1.83 -2.94 -0.13", "Mo 1.82 -2.94 -0.13", "Mo 3.46 -0.11 -0.13", "Se 3.24 1.87 -1.72"], "next_states_found": [{"higher_by_eV": {"HSE06": 0.33}, "net_spin_μB": 2, "structure": "One K lies 0.74 Å along the normal and 0.10 Å sideways from a site of Mo, with 7 Se at 2.78 (×3), 2.99, 3.04, 3.08 and 3.75 Å and 6 Mo at 3.46, 3.50 (×2), 3.55 and 3.59 (×2) Å. The sheet bends by 0.2 Å across the cell."}]}, {"charge": 0, "method": "HSE06", "net_spin_μB": 1, "structure": "One K lies 0.18 Å along the normal from a site of Mo, with 6 Se at 2.82 (×2), 2.84, 2.89 (×2) and 2.91 Å and 6 Mo at 3.44 (×2) and 3.46 (×4) Å.", "largest_moments_μB": ["Mo 0.39", "Mo 0.38", "Mo 0.16", "Mo 0.15", "Mo 0.09", "Mo -0.05", "Mo -0.05"], "Bader_charges_e": ["K +0.66"], "one_electron_levels_in_the_gap_eV": {"HSE06": ["0.18: up, filled, 68% on Mo, 29% on Se", "0.77: up, empty, 66% on Mo, 31% on Se", "1.11: up, empty, 53% on Mo, 44% on Se", "1.65: up, empty, 72% on Mo, 28% on Se", "0.87: down, empty, 68% on Mo, 29% on Se", "1.06: down, empty, 67% on Mo, 29% on Se", "1.45: down, empty, 60% on Mo, 37% on Se"], "r²SCAN+rVV10 with spin–orbit coupling": ["0.14: filled", "0.36: empty", "0.45: empty", "0.57: empty", "0.66: empty", "0.90: empty", "1.17: empty", "1.45: empty"]}, "nearest_atoms": ["K 0.00 0.00 -0.24", "Se 0.01 2.20 1.63", "Se 1.91 -1.09 1.63", "Se -1.92 -1.11 1.65", "Se 0.01 2.34 -1.82", "Se 2.03 -1.16 -1.82", "Se -2.04 -1.18 -1.82", "Mo -1.59 3.05 -0.04", "Mo 1.84 -2.90 -0.04", "Mo 1.68 3.02 -0.06", "Mo 3.45 -0.05 -0.06", "Mo -1.82 -2.93 -0.05", "Mo -3.45 -0.11 -0.05"], "next_states_found": [{"higher_by_eV": {"HSE06": 0.46}, "net_spin_μB": 3, "structure": "One K lies 0.07 Å sideways from a site of Mo, with 6 Se at 2.87 (×4) and 2.90 (×2) Å and 6 Mo at 3.34 (×2), 3.44 (×2) and 3.50 (×2) Å."}]}, {"charge": -1, "method": "HSE06", "net_spin_μB": 2, "structure": "One K lies on a site of Mo, with 6 Se at 2.86 Å and 6 Mo at 3.45 Å.", "largest_moments_μB": ["Mo 0.37", "Mo 0.37", "Mo 0.35", "Mo 0.35", "Mo 0.35", "Mo 0.34", "Mo 0.08"], "Bader_charges_e": ["K +0.66"], "one_electron_levels_in_the_gap_eV": {"HSE06": ["0.32 (×2): up, filled, 66% on Mo, 32% on Se", "1.03: up, empty, 49% on Mo, 48% on Se", "1.53: up, empty, 72% on Mo, 27% on Se", "1.29 (×2): down, empty, 69% on Mo, 28% on Se", "1.67: down, empty, 60% on Mo, 37% on Se"], "r²SCAN+rVV10 with spin–orbit coupling": ["0.19: filled", "0.27: filled", "0.67: empty", "0.73: empty", "0.76: empty", "1.10: empty", "1.15: empty"]}, "charge_correction_eV": 0.74, "nearest_atoms": ["K 0.00 0.00 0.00", "Se -1.97 -1.13 -1.73", "Se 0.00 2.27 -1.73", "Se 0.00 2.27 1.73", "Se 1.97 -1.14 1.73", "Se 1.96 -1.14 -1.73", "Se -1.97 -1.13 1.73", "Mo 1.81 -2.93 0.00", "Mo 3.44 -0.10 0.00", "Mo -1.63 3.04 0.00", "Mo -3.44 -0.11 0.00", "Mo 1.63 3.03 0.00", "Mo -1.81 -2.93 0.00"], "next_states_found": [{"higher_by_eV": {"HSE06": 0.04}, "net_spin_μB": 0, "structure": "One K lies on a site of Mo, with 6 Se at 2.85 Å and 6 Mo at 3.44 (×4) and 3.46 (×2) Å. Its moments are opposed (a broken-symmetry state), so this isn't a true gap between multiplets."}, {"higher_by_eV": {"HSE06": 0.29}, "net_spin_μB": 0, "structure": "One K lies 0.26 Å along the normal and 0.10 Å sideways from a site of Mo, with 7 Se at 2.80 (×3), 2.88, 2.90 (×2) and 3.79 Å and 6 Mo at 3.39 (×2), 3.46 (×2) and 3.49 (×2) Å."}]}, {"charge": -2, "method": "HSE06", "net_spin_μB": 1, "structure": "One K lies on a site of Mo, with 6 Se at 2.85 Å and 6 Mo at 3.42 (×2), 3.44 (×2) and 3.46 (×2) Å.", "largest_moments_μB": ["Mo 0.45", "Mo 0.45", "Mo 0.44", "Mo 0.43", "Mo -0.40", "Mo -0.40", "Mo 0.08"], "Bader_charges_e": ["K +0.65"], "one_electron_levels_in_the_gap_eV": {"HSE06": ["0.04: up, filled, 81% on Se, 14% on Mo", "0.08: up, filled, 82% on Se, 14% on Mo", "0.41: up, filled, 60% on Mo, 37% on Se", "0.57: up, filled, 58% on Mo, 39% on Se", "1.53: up, empty, 61% on Mo, 36% on Se", "1.77: up, empty, 68% on Mo, 31% on Se", "0.06 (×2): down, filled, 82% on Se, 14% on Mo", "0.50: down, filled, 59% on Mo, 38% on Se", "1.45: down, empty, 69% on Mo, 28% on Se", "1.74: down, empty, 62% on Mo, 36% on Se"], "r²SCAN+rVV10 with spin–orbit coupling": ["0.02 (×2): filled", "0.04: filled", "0.37: filled", "0.47: filled", "0.51: filled", "0.94: empty", "1.03: empty", "1.20: empty", "1.38: empty"]}, "charge_correction_eV": 2.96, "nearest_atoms": ["K 0.00 0.00 0.00", "Se 1.93 -1.15 1.74", "Se -1.94 -1.15 1.74", "Se 1.94 -1.15 -1.74", "Se -1.94 -1.15 -1.74", "Se 0.00 2.24 -1.75", "Se 0.00 2.24 1.75", "Mo -1.63 3.00 0.00", "Mo 1.63 3.00 0.00", "Mo 1.78 -2.96 0.00", "Mo -1.78 -2.96 0.00", "Mo 3.43 -0.14 0.00", "Mo -3.43 -0.14 0.00"], "next_states_found": [{"higher_by_eV": {"HSE06": 0.04}, "net_spin_μB": 3, "structure": "One K lies on a site of Mo, with 6 Se at 2.85 Å and 6 Mo at 3.43 Å."}]}], "run_times": ["r²SCAN+rVV10 single point in our DFT code (48 atoms): 16 s on 4 vCPUs (AMD EPYC).", "r²SCAN+rVV10 rough relaxations of the search, up to eight in turn, in our DFT code, 23 runs (48 atoms): 70 to 2,962 s each on 4 vCPUs (AMD EPYC 9755).", "relaxations with a learned potential, and not DFT (48 atoms): 3 s on one shared H100.", "r²SCAN+rVV10 single point in our DFT code, 6 runs (108 atoms): 37 to 215 s each on 16 vCPUs (AMD EPYC, AMD EPYC 9755).", "r²SCAN+rVV10 relaxation in our DFT code, 16 runs (108 atoms): 111 to 621 s each on 16 vCPUs (AMD EPYC 9755, Intel Xeon 6975P-C).", "HSE06 single point in our DFT code (108 atoms): 18 s on one H200.", "HSE06 relaxation in our DFT code, 13 runs (108 atoms): 13 to 43 s each on one H100.", "HSE06 search for a lower electronic state in our DFT code, 4 runs (108 atoms): 47 to 65 s each on one H100.", "r²SCAN+rVV10 search for a lower electronic state in our DFT code, 5 runs (108 atoms): 495 to 2,303 s each on 16 vCPUs (AMD EPYC 9755).", "screened hybrid single point in our DFT code (108 atoms): 23 s on one H200.", "screened hybrid single point with a search for a lower electronic state in our DFT code, 4 runs (108 atoms): 51 to 116 s each on one H100.", "rev-vdW-DF2 single point in our DFT code (108 atoms): 30 s on 16 vCPUs (AMD EPYC).", "rev-vdW-DF2 relaxation with a search for a lower electronic state in our DFT code, 4 runs (108 atoms): 147 to 511 s each on 16 vCPUs (AMD EPYC 9755).", "r²SCAN+rVV10 spin–orbit single point in our DFT code (108 atoms): 14 s on one H200.", "r²SCAN+rVV10 spin–orbit single point with a search for a lower electronic state in our DFT code, 4 runs (108 atoms): 21 to 52 s each on one H100.", "r²SCAN+rVV10 single point in our DFT code (243 atoms): 17 s on one H200.", "r²SCAN+rVV10 relaxation in our DFT code, 4 runs (243 atoms): 19 to 40 s each on one H100."]}